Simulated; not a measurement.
{"formula": "SiO2", "space_group": "I-43m", "property": "dielectric response", "method": {"name": "r²SCAN perturbation theory, at 0 K", "program": "dft", "known_error": "In our tests against measurements, in r²SCAN, electronic permittivities of main-group and closed-shell compounds were typically 4% too high (65 crystals), and static ones under 20 were 4% off (85, mostly measured at room temperature)."}, "notes": ["The indices and the reflectance, at normal incidence, hold well below the gap and above the vibrations, and the polarisability is by Clausius and Mossotti's relation.", "Tensors have x along a and y in the plane of a and b, and a Born tensor is that of the atom at its site's listed position, with a row for each direction of the field.", "The listed frequencies are harmonic, at Γ and transverse, with each degenerate set given once. Stability away from Γ wasn't calculated.", "The static permittivity is for a cell that keeps its shape, so it leaves out any part from a piezoelectric strain.", "The remaining notes are on the crystal's structure and ground state.", "The gap in r²SCAN is typically 20 to 30% too narrow, by our tests."], "caution": "The crystal's structure or ground state is in some doubt; see the notes after the results.", "values": {"static_permittivity": 3.12, "electronic_permittivity": 1.88, "ionic_permittivity": 1.23, "refractive_index": 1.37, "principal_refractive_indices": [1.372, 1.372, 1.372], "birefringence": 0.0, "reflectance_below_the_gap": 0.025, "electronic_polarisability_Å3_per_formula_unit": 3.06, "static_permittivity_tensor": [[3.12, 0, 0], [0, 3.12, 0], [0, 0, 3.12]], "electronic_permittivity_tensor": [[1.88, 0, 0], [0, 1.88, 0], [0, 0, 1.88]], "born_charges_e": [{"site": "Si", "mean": 3.28, "tensor": [[3.8, 0, 0], [0, 3.01, 0.25], [0, -0.25, 3.01]]}, {"site": "O", "mean": -1.64, "tensor": [[-1.99, 0.92, 0.06], [0.92, -1.99, 0.06], [0.02, 0.02, -0.93]]}], "infrared_active_frequencies_cm-1": [91, 309, 364, 446, 793, 809, 1093], "permittivity_that_each_adds": [0.0, 0.02, 0.01, 0.69, 0.03, 0.02, 0.46], "other_optical_frequencies_cm-1": [89, 193, 267, 274, 316, 390, 460, 477, 605, 689, 1079, 1100, 1196, 1209], "highest_polar_longitudinal_frequency_cm-1": 1230}, "measured": ["Measured on SiO2 (α-quartz, P3121): electronic permittivity 2.4.", "Measured on SiO2 (amorphous): electronic permittivity 2.15 (high-frequency dielectric constant).", "Measured on SiO2 (rutile (stishovite), P42/mnm): highest zone-centre phonon 967 cm⁻¹ (Raman scattering).", "Measured on SiO2 (amorphous, fused quartz): refractive index 1.46 (visible).", "Measured on SiO2 (quartz, P3121): refractive index 1.553 (at 589.3 nm, 293 K).", "Measured on SiO2 (amorphous, vitreous silica): refractive index 1.45.", "Measured on SiO2 (quartz, P3121): size of the birefringence 0.009 (amethyst quartz).", "Measured on SiO2 (quartz, P3121): size of the birefringence 0.009 (approximate value).", "Measured on SiO2 (quartz (amethyst), P3121): size of the birefringence 0.009 (single crystal).", "Measured on SiO2 (amorphous, quartz glass): static permittivity 3.8.", "Measured on SiO2 (phase not stated): static permittivity 3.9.", "Measured on SiO2 (amorphous, silica glass): static permittivity 3.8 (298 K)."], "structure": {"cell": {"a": 8.774}, "sites": [["Si", "12d", 0.25, 0.5, 0], ["O", "24g", 0.1452, 0.1452, 0.4597]], "relaxed_in": "r²SCAN", "starting_structure": "a calculated one from the Materials Project"}, "ground_state": {"method": "r²SCAN", "program": "dft", "energy_above_hull_meV_per_atom": 16, "magnetic_order": "none"}, "notes_on_the_results": {"notes": ["Of the 1.23 that the ions add to the mean permittivity, 0.69 comes from the vibration at 446 cm⁻¹ (kinetic energy 63% O and 37% Si) and 0.46 from that at 1093 cm⁻¹ (76% O and 24% Si). The polar vibrations' mean frequency, weighted by what each adds and taken over inverse squares, is 552 cm⁻¹. That leaves out those under 446 cm⁻¹, which together add only 0.03.", "The lowest optical vibration's kinetic energy is 68% O and 32% Si, and the highest one's 81% O and 19% Si.", "The remaining notes are on the crystal's structure and ground state.", "The crystal lies 16 meV per atom above another structure of this formula, a measured one (COD 9005017) in space group P3_221."]}, "run_times": {"this_property": ["r²SCAN DFPT Γ-point phonons, permittivity and Born charges with their ground state (18 atoms, 3×3×3 k-mesh, further k-points of its own for the field's response): 17 s on 16 vCPUs (Intel Xeon)."]}}